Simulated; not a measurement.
{"formula": "GdOS", "space_group": "Cmce", "property": "relaxed structure and formation energy", "method": {"name": "r²SCAN", "program": "dft", "known_error": "On oxides and halides in our tests, it missed measured formation enthalpies by 0.07 eV per atom and volumes by 1% on average. Its competing phases and elements may have used any of our builds. Put on one zero, their energies agreed within 0.13 meV per atom in nine of ten, but about one magnetic run in fifty ended in another state."}, "notes": ["A learned potential took the relaxation's first steps, and DFT finished it. No distortion of lower symmetry was looked for, except any that an order of spins or orbitals brings, so the crystal may be unstable against one.", "The hull is built from a list of measured and predicted phases of these elements, in the same method. Most of those were relaxed by a learned potential and then loosely by DFT, which in a few left the potential's cell as it was.", "Our list of phases has no other structure of this formula, so none was compared.", "The gap in r²SCAN is typically 20 to 30% too narrow, by our tests.", "r²SCAN can choose the wrong magnetic order, or give one to a crystal that really has none."], "values": {"formation_energy_eV_per_atom": -2.828, "energy_above_hull_meV_per_atom": 23, "cohesive_energy_eV_per_atom": 6.1, "band_gap_eV": 1.59, "gap_is_direct": false, "least_direct_gap_eV": 2.32, "density_g_per_cm3": 6.61, "volume_Å3_per_atom": 17.2, "magnetic_order": "antiferromagnetic", "kind_of_order_is_decided_in_this_method": true, "net_moment_μB_per_formula_unit": 0.0, "dimensions_of_bonding": 3, "is_polar": false, "nearest_neighbours_Å": {"S–S": 2.09, "Gd–O": 2.28}, "neighbours": {"Gd": "4 O (2 at 2.28 and 2 at 2.33 Å) and 4 S (2 at 3.04 and 2 at 3.05 Å)", "O": "4 Gd (2 at 2.28 and 2 at 2.33 Å)", "S": "1 S at 2.09 Å and 4 Gd (2 at 3.04 and 2 at 3.05 Å)"}, "shortest_distances_of_other_pairs_Å": {"Gd–Gd": 3.61}, "lowest_mixture_of_other_formulas": [{"formula": "Gd2O2S", "space_group": "P-3m1", "share_of_atoms": 0.833, "formation_energy_eV_per_atom": -3.422, "structure_is_from": "the Materials Project"}, {"formula": "S", "share_of_atoms": 0.167}], "energy_above_that_mixture_meV_per_atom": 23}, "structure": {"cell": {"a": 12.595, "b": 5.73, "c": 5.719}, "sites": [["Gd", "8d", 0.1628, 0, 0], ["O", "8e", 0.25, 0.2425, 0.25], ["S", "8f", 0, 0.1288, 0.6295]], "relaxed_in": "r²SCAN", "before_relaxation": {"source": "a calculated one from the Alexandria database", "space_group": "Cmce", "cell": {"a": 12.697, "b": 5.744, "c": 5.736}, "sites": [["Gd", "8d", 0.1626, 0, 0], ["O", "8e", 0.25, 0.2433, 0.25], ["S", "8f", 0, 0.1293, 0.6297]]}}, "notes_on_the_results": {"notes": ["Through its 4 O and 4 S, Gd shares a face with 1 Gd, edges with 8 Gd, and corners with 4 Gd.", "The formation energy is relative to ferromagnetic hcp Gd, O₂ molecules and orthorhombic S₈.", "The relaxed crystal is itself among the listed phases, one built by analogy.", "The band gap is indirect, from the zone-boundary point k = (1, 0, 0) to a point near k = (1, 0.25, 0.27). The least direct gap lies at Γ. Here k is in the reciprocal axes of the conventional cell."]}, "run_times": {"relaxation_and_ground_state": ["The learned potential PET-OMat, first guess at the structure, which DFT may not use (12 atoms): 6 s on 4 vCPUs (Intel Xeon).", "r²SCAN single point, 18 runs (spin-polarised): from 10 s (12 atoms, 36 k-points, light settings) to 54 s (12 atoms, 200 k-points) on 4 vCPUs (Intel Xeon), summing to 5.7 min.", "r²SCAN single point, 3 runs (spin-polarised): from 5 s (24 atoms, 18 k-points, light settings) to 21 s (12 atoms, 200 k-points) on 16 vCPUs (Intel Xeon), summing to 33 s.", "r²SCAN relaxation (12 atoms, 48 k-points, spin-polarised, 5 steps): 10 s on 16 vCPUs (Intel Xeon).", "r²SCAN single point with band energies, 2 runs (12 atoms, 200 k-points, spin-polarised): 14 s (bands at 18 k-points) and 26 s (bands at 59 k-points) on 16 vCPUs (Intel Xeon).", "Together these used 45 vCPU-minutes."]}}